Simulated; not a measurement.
{"material": "amorphous SiO₂/largely crystalline HfO₂ with an oxide layer of 75% La and 25% Sm", "family": "dipole layers between amorphous silica and largely crystalline hafnia", "design": {"dopant": "La", "codopant": "Sm", "share": 25}, "added_cations_1e14_per_cm2": {"La": 5.44, "Sm": 1.81}, "method": "Learned potentials made this structure. NEP89 quenched the two films, and PET-MAD relaxed them, and then, with every mass set to 25 u, melted the middle of the stack at 5000 K, held it at 3200 K for 4.5 ps, cooled it to 1400 K in 9 ps and then to 100 K, and relaxed it. r²SCAN in our DFT code at 500 eV (PAW, Γ point, dipole correction) then relaxed it for up to 12 steps, towards 0.12 eV/Å. Atoms tagged 0 stayed where the potentials put them, and those tagged 2 moved as one body. The undoped stacks' and crystalline oxides' values were calculated beforehand in our DFT code, with the same PAW files. A threshold shift is the vacuum step of a blank, which is the same stack with a layer of HfO₂, less this stack's. The learned potential is poor for open 4f shells, so it melted Y in place of Sm, and only the DFT relaxation tells the two apart. There Sm is trivalent, with its 4f electrons held in the core, so their levels are left out of the gap.", "check_against_measurements": "This method missed its check: for six elements, differences between mean shifts were 0.32 V off, where 0.25 was allowed and predicting no change gives 0.44. That supports a large change's direction, and not its size. The other quantities are unchecked. No measured shift was compared for Sm.", "limits": "There is no silicon channel, gate metal or fixed charge, and the layer was put at the interface by hand. The potentials have no explicit long-range electrostatics. PET-MAD's energies favour large dipoles more than r²SCAN's do, so it probably exaggerates differences between layers. The slab's free faces can set its gap. The melt's height is fixed by an assumed volume for each oxide, which the added thickness mostly repeats.", "note": "This is one small glass. Its step scatters from glass to glass by 0.6 to 1.2 V, depending on the layer, so only the mean of many is a prediction. A state's shares are as our DFT code divides it among the atoms, and another division would give other shares.", "caution": "Some of these results are doubtful; see the notes after them.", "zero_of_the_shifts": "The blank only adds HfO₂ to HfO₂, which should shift nothing, yet its vacuum step lies 0.26 ± 0.05 V from that of the stack with no layer, for an unknown cause. So the zero of these shifts is unsure by about that much, and those from the blank were mostly more negative than the measured ones.", "threshold_shift_of_all_cells_V": {"mean": -0.629, "standard_error": 0.072, "cells": 127, "mean_from_the_stack_with_no_layer": -0.373}, "r2SCAN": {"vacuum_step_hafnia_less_silica_eV": -1.247, "slab_gap_eV": 3.688, "highest_filled_state_shares": {"O": 0.95, "Si": 0.02, "Hf": 0.01, "La": 0.01, "Sm": 0.01}, "lowest_empty_state_shares": {"O": 0.44, "Si": 0.0, "Hf": 0.55, "La": 0.01, "Sm": 0.0}, "threshold_shift_V": -0.043, "largest_force_left_eV_per_angstrom": 1.358, "dopants": {"La": {"effective_coordination_number": 5.31, "oxygen_bond_angstrom": 2.45, "share_of_its_oxygens_on_Si": 0.41, "share_of_its_oxygens_on_Hf": 0.72}, "Sm": {"effective_coordination_number": 6.19, "oxygen_bond_angstrom": 2.395, "share_of_its_oxygens_on_Si": 0.17, "share_of_its_oxygens_on_Hf": 0.92}}, "Si_O_Si_bridges": 41, "oxygens_on_one_Si": 14, "O_O_bonds": 0}, "structure_from_the_learned_potentials": {"cell_angstrom": [10.5, 10.5, 30.0], "elements": "O Si O Si O O O Si Si Si Si O O O O O O O Si O O O O O O O O Si Si O O O Si Si Si Si O O O O O Si O Si Si O O Si O O O Si Si Si O O Si O O O O O O O O O O Si Si O O Si O O O Hf Hf O O O O Hf Hf O O Hf O O O Hf Hf O Hf O O O O O O Hf Hf Hf O Hf Hf O O O O O O O O O Hf Hf Hf O O O O Hf Hf O O O Hf O O Hf O Hf Hf O Hf O O O O Hf O O O O O La O O La O Sm O O O La La O La O Sm O O La O", "tags": "00011100100010000111001100100010110000110000111000011111110011111011111012211122112222122111112111222211121111111112222122222211112121212212222211111111111111111111", "positions_angstrom": [[5.39, 8.342, 6.025], [2.246, 3.444, 6.109], [2.34, 6.485, 8.093], [0.769, 9.006, 11.374], [9.539, 5.469, 11.406], [0.849, 10.058, 17.481], [1.194, 2.421, 5.392], [0.856, 8.887, 6.608], [7.475, 3.681, 10.067], [4.861, 2.137, 6.724], [2.404, 6.354, 6.464], [0.125, 1.775, 7.717], [9.909, 9.119, 10.454], [1.341, 10.381, 6.17], [5.27, 7.155, 8.341], [6.27, 3.005, 6.736], [5.158, 4.375, 8.584], [3.802, 3.595, 10.689], [2.215, 1.26, 11.256], [7.54, 7.327, 12.045], [3.773, 2.955, 5.817], [7.704, 4.504, 8.62], [2.764, 1.28, 16.142], [4.981, 7.116, 12.978], [3.962, 6.274, 6.096], [1.108, 8.76, 8.205], [1.976, 8.169, 10.525], [6.443, 4.4, 7.588], [5.823, 9.786, 6.639], [7.312, 9.922, 6.05], [7.771, 0.169, 10.587], [1.628, 7.661, 5.869], [8.104, 5.795, 12.089], [8.108, 1.339, 11.68], [0.986, 2.712, 8.697], [5.941, 8.342, 9.196], [6.418, 5.698, 6.596], [5.719, 9.681, 8.268], [1.303, 0.01, 11.639], [6.315, 9.497, 12.856], [4.353, 1.982, 8.275], [0.433, 1.247, 6.213], [5.031, 0.62, 6.166], [8.786, 10.09, 6.603], [3.578, 10.396, 15.898], [5.363, 8.315, 10.694], [0.679, 8.288, 12.809], [1.553, 7.498, 9.107], [9.752, 8.802, 6.34], [9.444, 0.815, 5.751], [1.853, 4.984, 5.774], [2.634, 3.977, 11.822], [0.219, 5.207, 10.331], [6.045, 8.057, 12.186], [9.166, 0.776, 12.722], [3.768, 0.836, 11.48], [1.243, 8.709, 16.667], [6.172, 2.684, 10.048], [0.121, 3.906, 9.344], [8.699, 10.322, 8.218], [7.579, 8.291, 9.374], [7.079, 4.905, 11.097], [6.761, 1.806, 12.527], [0.273, 6.551, 9.464], [1.77, 1.793, 9.779], [2.088, 3.343, 7.708], [1.606, 5.049, 11.174], [8.546, 9.585, 9.666], [4.721, 3.082, 9.428], [8.555, 2.695, 10.778], [4.58, 2.33, 14.014], [5.295, 6.881, 6.739], [9.806, 1.049, 15.567], [7.723, 0.504, 24.604], [7.395, 9.254, 22.791], [5.186, 3.631, 19.074], [0.692, 1.656, 16.915], [7.338, 10.316, 15.8], [10.164, 0.509, 24.553], [4.866, 9.261, 22.595], [9.438, 2.107, 17.941], [6.406, 8.851, 16.714], [1.033, 4.004, 23.08], [2.472, 4.003, 24.606], [4.913, 7.509, 24.553], [8.869, 5.755, 24.18], [4.164, 1.97, 19.697], [7.723, 4.004, 24.608], [2.146, 2.254, 22.792], [2.338, 2.44, 20.441], [7.314, 5.76, 20.238], [1.109, 3.43, 16.029], [6.724, 5.568, 16.402], [6.47, 0.201, 20.799], [2.473, 0.503, 24.606], [9.303, 10.182, 19.991], [6.52, 5.293, 18.431], [1.189, 0.818, 21.016], [7.395, 2.256, 22.793], [3.618, 5.754, 24.181], [3.618, 9.253, 24.18], [6.283, 4.006, 23.081], [3.462, 4.279, 20.383], [10.432, 5.687, 20.237], [3.429, 6.096, 20.963], [2.145, 9.254, 22.791], [3.954, 4.397, 17.598], [0.382, 5.467, 18.382], [2.465, 5.912, 15.634], [8.841, 4.459, 20.295], [0.953, 3.954, 20.977], [1.515, 7.072, 20.871], [6.152, 4.204, 20.842], [5.044, 7.235, 16.58], [5.148, 0.258, 19.192], [1.032, 0.505, 23.08], [8.869, 2.255, 24.181], [10.164, 4.01, 24.55], [10.118, 2.262, 22.596], [6.452, 7.455, 20.987], [7.724, 7.504, 24.605], [1.033, 7.505, 23.078], [8.868, 9.254, 24.18], [2.473, 7.503, 24.604], [10.117, 9.264, 22.594], [10.116, 5.763, 22.594], [7.755, 9.115, 20.423], [7.871, 5.191, 13.545], [4.675, 10.13, 17.11], [3.463, 6.407, 17.402], [2.145, 5.753, 22.791], [5.093, 0.688, 12.972], [6.282, 7.505, 23.08], [7.648, 7.332, 16.203], [6.282, 0.504, 23.079], [6.727, 9.242, 18.636], [7.396, 5.754, 22.794], [10.164, 7.51, 24.551], [3.558, 9.854, 19.724], [3.618, 2.254, 24.182], [4.868, 2.26, 22.597], [4.913, 4.009, 24.553], [4.914, 0.506, 24.552], [4.866, 5.763, 22.596], [4.026, 6.768, 19.307], [9.476, 2.033, 20.204], [4.359, 10.149, 14.515], [2.521, 9.111, 15.693], [1.378, 9.337, 19.793], [1.379, 2.164, 18.808], [3.28, 3.567, 15.468], [6.248, 2.132, 18.208], [8.172, 4.234, 16.286], [0.131, 8.011, 15.756], [5.749, 4.134, 13.117], [2.808, 7.212, 13.737], [1.909, 7.734, 17.792], [10.389, 5.407, 16.265], [5.358, 4.694, 15.277], [7.905, 1.968, 16.538], [3.245, 4.696, 13.132], [8.924, 7.161, 20.121], [9.211, 9.724, 14.343], [1.926, 2.57, 12.212]]}, "structure_after_r2SCAN": {"cell_angstrom": [10.5, 10.5, 30.0], "elements": "O Si O Si O O O Si Si Si Si O O O O O O O Si O O O O O O O O Si Si O O O Si Si Si Si O O O O O Si O Si Si O O Si O O O Si Si Si O O Si O O O O O O O O O O Si Si O O Si O O O Hf Hf O O O O Hf Hf O O Hf O O O Hf Hf O Hf O O O O O O Hf Hf Hf O Hf Hf O O O O O O O O O Hf Hf Hf O O O O Hf Hf O O O Hf O O Hf O Hf Hf O Hf O O O O Hf O O O O O La O O La O Sm O O O La La O La O Sm O O La O", "tags": "00011100100010000111001100100010110000110000111000011111110011111011111012211122112222122111112111222211121111111112222122222211112121212212222211111111111111111111", "positions_angstrom": [[5.39, 8.342, 6.025], [2.246, 3.444, 6.109], [2.34, 6.485, 8.093], [0.735, 8.978, 11.342], [9.423, 5.494, 11.232], [-0.322, 10.061, 16.928], [1.194, 2.421, 5.392], [0.856, 8.887, 6.608], [7.39, 3.709, 10.1], [4.861, 2.137, 6.724], [2.404, 6.354, 6.464], [0.125, 1.775, 7.717], [9.875, 9.145, 10.434], [1.341, 10.381, 6.17], [5.27, 7.155, 8.341], [6.27, 3.005, 6.736], [5.158, 4.375, 8.584], [3.622, 3.592, 10.525], [2.184, 1.248, 11.301], [7.456, 7.355, 12.016], [3.773, 2.955, 5.817], [7.704, 4.504, 8.62], [1.616, 1.257, 15.448], [4.926, 6.924, 12.874], [3.962, 6.274, 6.096], [1.108, 8.76, 8.205], [1.982, 8.172, 10.5], [6.443, 4.4, 7.588], [5.823, 9.786, 6.639], [7.312, 9.922, 6.05], [7.618, 0.15, 10.502], [1.628, 7.661, 5.869], [8.062, 5.837, 12.019], [7.99, 1.305, 11.618], [0.986, 2.712, 8.697], [5.941, 8.342, 9.196], [6.418, 5.698, 6.596], [5.719, 9.681, 8.268], [1.33, -0.049, 11.654], [6.085, 9.367, 12.909], [4.353, 1.982, 8.275], [0.433, 1.247, 6.213], [5.031, 0.62, 6.166], [8.786, 10.09, 6.603], [2.443, 10.376, 15.454], [5.299, 8.308, 10.659], [0.64, 8.09, 12.659], [1.553, 7.498, 9.107], [9.752, 8.802, 6.34], [9.444, 0.815, 5.751], [1.853, 4.984, 5.774], [2.523, 3.966, 11.672], [0.163, 5.247, 10.251], [5.909, 7.952, 12.133], [9.099, 0.594, 12.518], [3.74, 0.976, 11.739], [0.135, 8.687, 16.186], [6.088, 2.713, 10.109], [0.121, 3.906, 9.344], [8.699, 10.322, 8.218], [7.57, 8.262, 9.362], [6.972, 4.903, 11.167], [6.679, 1.672, 12.584], [0.234, 6.584, 9.386], [1.74, 1.763, 9.798], [2.088, 3.343, 7.708], [1.512, 5.119, 11.156], [8.507, 9.583, 9.653], [4.679, 3.09, 9.409], [8.456, 2.692, 10.791], [4.751, 2.284, 14.461], [5.295, 6.881, 6.739], [8.487, 1.165, 15.258], [6.319, 0.44, 24.183], [5.99, 9.19, 22.369], [3.902, 3.593, 18.761], [-0.513, 1.733, 16.47], [5.966, 10.527, 15.216], [8.759, 0.445, 24.132], [3.462, 9.197, 22.173], [8.307, 2.274, 17.572], [5.099, 9.066, 16.245], [-0.372, 3.94, 22.658], [1.068, 3.939, 24.185], [3.509, 7.445, 24.131], [7.464, 5.69, 23.758], [2.889, 1.943, 19.379], [6.318, 3.94, 24.187], [0.741, 2.19, 22.37], [1.011, 2.379, 20.04], [6.02, 5.712, 20.032], [0.038, 3.441, 15.555], [5.566, 5.842, 16.318], [5.162, 0.149, 20.43], [1.068, 0.439, 24.184], [7.967, 10.106, 19.475], [5.232, 5.324, 18.217], [-0.218, 0.777, 20.58], [5.991, 2.192, 22.371], [2.213, 5.69, 23.759], [2.214, 9.189, 23.758], [4.878, 3.942, 22.659], [2.116, 4.236, 19.965], [9.105, 5.627, 19.682], [2.031, 6.039, 20.556], [0.74, 9.19, 22.37], [2.767, 4.385, 17.23], [-1.117, 5.537, 17.812], [1.441, 5.854, 15.211], [7.524, 4.4, 19.9], [-0.389, 3.897, 20.513], [0.135, 7.014, 20.407], [4.824, 4.119, 20.517], [3.758, 7.436, 16.229], [3.797, 0.222, 18.872], [-0.373, 0.44, 22.659], [7.464, 2.191, 23.76], [8.759, 3.946, 24.128], [8.713, 2.197, 22.174], [5.099, 7.442, 20.586], [6.319, 7.44, 24.184], [-0.372, 7.44, 22.656], [7.464, 9.19, 23.759], [1.068, 7.439, 24.182], [8.712, 9.2, 22.172], [8.712, 5.699, 22.173], [6.429, 9.052, 19.986], [8.076, 5.29, 13.513], [3.386, 10.278, 16.813], [2.263, 6.404, 17.027], [0.741, 5.689, 22.37], [4.999, 0.63, 13.312], [4.878, 7.44, 22.658], [6.427, 7.587, 15.945], [4.877, 0.44, 22.658], [5.435, 9.299, 18.194], [5.991, 5.69, 22.372], [8.759, 7.445, 24.129], [2.196, 9.824, 19.37], [2.213, 2.189, 23.76], [3.463, 2.196, 22.176], [3.508, 3.944, 24.131], [3.509, 0.442, 24.13], [3.462, 5.699, 22.174], [2.735, 6.717, 18.95], [8.032, 1.982, 19.792], [3.551, 9.943, 14.284], [1.448, 9.071, 15.269], [-0.012, 9.331, 19.323], [0.318, 2.046, 18.312], [2.372, 3.544, 15.085], [5.026, 2.139, 17.958], [6.768, 4.375, 15.708], [-1.003, 7.985, 15.307], [5.691, 4.225, 13.402], [2.576, 7.103, 13.56], [0.711, 7.7, 17.345], [9.269, 5.399, 15.506], [4.278, 5.172, 15.056], [6.554, 2.078, 16.197], [3.182, 4.577, 12.984], [7.577, 7.113, 19.75], [8.193, 9.732, 14.138], [1.781, 2.599, 12.18]]}, "notes_on_the_results": {"known_limit": "Where our DFT code holds a lanthanide's 4f shell in the core, it uses pslibrary's PAW files with an added f projector. That projector was set by agreement with VASP, so a repeat in VASP isn't wholly independent. "}, "run_times": ["melt and quench of 2 cells with the learned potential PET-MAD, 64 runs (164 atoms): 2,258 to 6,462 s each on 4 vCPUs (AMD EPYC, Intel Xeon).", "r²SCAN relaxation in our DFT code, 128 runs (164 atoms): 135 to 974 s each on 16 vCPUs (AMD EPYC, Intel Xeon).", "HSE06 single point in our DFT code, 4 runs (164 atoms): 419 to 680 s each on 16 vCPUs (AMD EPYC, Intel Xeon)."]}